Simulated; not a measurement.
{"material": "amorphous Ba₀.₅Si₀.₅O₁.₂₉N₀.₁₄ on GaN", "family": "amorphous insulators on GaN and silicon carbide", "design": {"channel": "GaN", "host": "Ba", "guest": "Si", "share": 0.5, "nitrogen": 0.1}, "what": "band alignment of amorphous Ba₀.₅Si₀.₅O₁.₂₉N₀.₁₄ on GaN(0001)", "method": "The line-up is the mean of 10 stacks in r²SCAN, and the insulator's edges are the median of 6 vibrating cells in dielectric-dependent PBE0. All were quenched with the learned potential PET-MAD. The channel's edges are HSE06's, with spin–orbit coupling. The code is our DFT code, but for the channel's lattice and spin–orbit shift and the permittivity, which are VASP's. The interfaces are abrupt, with no interlayer. A stack has a gap if r²SCAN gives it over 0.3 eV at its one k-point. The others are averaged in, and the barriers are unsound if they are the majority. The optical permittivity is from r²SCAN in VASP.", "check_against_measurements": {"summary": "Barriers for holes were compared with 18 photoemission values from three groups, mostly of simple oxides on GaN. A change of insulator within one group's values was 0.63 eV off, against 1.03 eV for predicting no change, but among the metal oxides alone it was hardly better than predicting no change. Barriers for electrons failed the same check (1.6 eV off, no better than no change), and oxynitrides, the interface's own dipole and the other properties are unchecked.", "properties": {"barrier for holes": {"bar": "missed, with an error in a change of 0.63 eV, where 0.5 was allowed and predicting no change gives 1.03", "least_change_taken_as_resolved": "0.65 eV"}}, "failed": {"barrier for electrons": "an error in a change of 1.63 eV, against a bar of 0.50 and 1.60 for predicting no change"}}, "known_limit": "Against 12 measured cases on GaN and SiC, ten of this method's conduction edges were within about 0.8 eV, as often high as low. MgO's was about 3 eV too low, and that of an oxide of Al and Ti 1.5 eV too high. So a change in the barrier for electrons between insulators was no better than predicting none.", "caveats": ["By our own rule, a cell is partly crystallised if its cations' strongest Bragg peak is over half a perfect crystal's. Glassy ones have 0.15 to 0.4 of it, and some lie between.", "The hybrid's gaps of these glasses can miss those of real films by about 2 eV either way. Silica's is 9.9 eV against a measured 8.9 (Afanas'ev and Stesmans, 2000), and MgO's barriers on GaN are 2.3 eV for holes and 0.1 for electrons, against a measured 1.2 and 2.8 (Supardan and colleagues, 2019)."], "against_photoemission": "This very pair wasn't compared. In the check's SiO₂ on GaN, the barrier for holes is within 0.1 eV of the median of 2 series of measurements (whose values span 1.2 eV). Nitrogen moves the valence edge, and this design may miss by another amount.", "percent_of_stacks_with_a_gap": 70.0, "channel_gap_ev": 3.154, "values": {"electron_barrier_ev": 2.433, "hole_barrier_ev": 0.36, "insulator_gap_ev": 5.947, "density_g_cm3": 4.087, "optical_permittivity": 2.817}, "standard_errors_of_sampling": {"electron_barrier_ev": 0.206, "hole_barrier_ev": 0.245, "insulator_gap_ev": 0.164, "density_g_cm3": 0.027, "optical_permittivity": 0.024}, "partly_crystallised_but_counted_with_the_rest": {"stacks": "0 of 10", "cells_of_the_glass": "0 of 6"}, "definitions": "The barrier for holes is the channel's valence edge less the insulator's, and that for electrons is the insulator's conduction edge less the channel's. By our own rule, the glass's valence edge passes over one filled level for every 20 anions, which in oxides usually puts it 0.2 to 0.7 eV under the highest, and with nitrogen can put it further. Its conduction edge passes over up to as many empty levels that are spread over fewer than ten atoms.", "run_times": ["r²SCAN and HSE06 on the channel's crystal in our DFT code (4 atoms): 11 s on 16 vCPUs (Intel Xeon).", "melt, quench and vibrations of the glass with PET-MAD, 6 runs (102 atoms): 1,307 to 1,697 s each on 4 vCPUs (AMD EPYC).", "r²SCAN relaxation of the glass in our DFT code, 6 runs (102 atoms): 195 to 742 s each on 16 vCPUs (Intel Xeon).", "levels of the glass in our DFT code, once with HSE06 and twice with dielectric-dependent PBE0, 6 runs (102 atoms): 338 to 494 s each on 16 vCPUs (Intel Xeon).", "melt and quench of the insulator on the channel with PET-MAD, 10 runs (288 atoms): 1,045 to 1,647 s each on 16 vCPUs (AMD EPYC).", "r²SCAN relaxation of the stack in our DFT code, 10 runs (378 atoms): 562 to 1,182 s each on 16 vCPUs (AMD EPYC, Intel Xeon)."]}